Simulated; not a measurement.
{"fragment": "C6H6", "formula": "C6H6", "abbreviations": {"C6H6": "benzene, C6H6"}, "face": "Ti₅Si₃(0001)", "about": "Part of a network of reactions for the thermal atomic layer deposition of Ti5Si3 on itself. The slab was cut from the crystal at rev-vdW-DF2's lattice (a = 7.444, c = 5.105 Å), and is 7.7 Å thick, with its lowest 53% of atoms held and Si and Ti outermost. In rev-vdW-DF2 it had the lowest surface energy of 13 endings of 3 low-index faces that aren't polar, each in its smallest cell, at chemical potentials midway between those of the film's equilibria with its two neighbouring solids. It's a magnet in rev-vdW-DF2, with up to 0.3 μB on an atom, and the learned potentials that proposed its structures take no spin. In rev-vdW-DF2's tests of this slab with Cl, CO and an adatom, a finer k-mesh than the energies' moved an energy of adsorption by up to 0.005 eV (0.2%), and more held layers by 0.08 eV (3.8%), where the percentages are of those energies' mean size. The moments lie in the slab's held underside, and the calculated crystal has none. They vary by a few μB a cell with the method and the k-mesh, at little cost in energy. r²SCAN+rVV10 would make the clean slab a stronger magnet, and 10 meV an atom lower than without spin, but that state isn't used.", "method": "Plane-wave PAW DFT. rev-vdW-DF2 made the structures and vibrations, from starts that learned potentials proposed, and r²SCAN+rVV10, optB88-vdW and RPBE are single points on those structures. optB88-vdW is close kin to rev-vdW-DF2, so their agreement shows little, and RPBE has no dispersion, so it binds large fragments too weakly. A star marks what is adsorbed. Each fragment is alone in its cell on a clean face, where a film that grows is crowded and rough. Energies are electronic, with no zero-point energy unless they say so. The slab is Ti54Si36, with its lowest 48 atoms held, in a cell of 1.44 nm² by 22.5 Å, with a dipole correction. Its k-mesh is 2×2 shifted for structures and 3×3 shifted for energies, which are extrapolated from a Gaussian smearing of 0.2 eV. Each energy had a search for lower electronic states. rev-vdW-DF2's also tested for a magnet, and the other methods have spin only where it found one. Free molecules and solids were relaxed in rev-vdW-DF2 too, in cells and meshes of their own, and each method has one cutoff for them and the slab. Atoms count as bonded within 1.22 times the sum of their covalent radii plus 0.1 Å, and hollows of different stacking aren't told apart. Wavenumbers are with the slab held still, so by the reduced mass the stretch of a bond to one of its atoms is too low, by up to about half where that atom is much the lighter.", "search": "The learned potential PET-MAD relaxed 112 starts, which were made by docking it at random sites. It then tried 96 changes to the lowest. Another learned potential relaxed 144 more starts. DFT relaxed 5 of the proposed structures.", "known_errors": ["Against 9 binding energies of H, O and small molecules on Ru, Rh and Ir, derived from measurements, the mean absolute error was 0.33 eV (29% of the mean size) in rev-vdW-DF2, 0.49 (43%) in r²SCAN+rVV10, 0.33 (29%) in optB88-vdW and 0.29 (25%) in RPBE. In rev-vdW-DF2, all of them were too strong. RPBE's error is mostly that of NH₃ and two alkanes, which it binds too weakly or not at all. In rev-vdW-DF2, 7 differences between them of over 0.2 eV (0.61 on average) were 25% off, and 100% had the right sign. So rev-vdW-DF2 missed our pass mark (0.2 eV and 25%, with differences under 50% off and 85% right in sign). Trends between faces are barely tested. No measured case had a halogen, a precursor or a large ligand, or was on Mo or a compound.", "A random 75 early fragments were searched again, about three times as hard and from another seed. In rev-vdW-DF2 that found a state over 0.1 eV lower (3% of a mean formation energy) in 6 of them, by at most 0.8 eV. The larger ones among them had had about 50 to 65 starts on PET-MAD, where later ones have 112."], "first_starts_that_became_something_else_on_PET-MAD": {"cyclo[CCHCHCHCHCH]* + H*": 9, "cyclo[CCCHCHCHCH]* + 2 H*": 1}, "adsorption_energy_eV": {"reaction": "C6H6(g) → C6H6*", "rev-vdW-DF2": -1.93, "r²SCAN+rVV10": -2.06, "optB88-vdW": -1.8, "RPBE": -0.38, "range": "1.68 eV, 109% of their mean size (0.26 eV without RPBE)", "signs": "agree"}, "formation_energy_eV": {"reaction": "6 CH4(g) → C6H6* + 9 H2(g)", "rev-vdW-DF2": 4.43, "r²SCAN+rVV10": 5.21, "optB88-vdW": 4.48, "RPBE": 6.62, "range": "2.19 eV, 42% of their mean size (0.78 eV without RPBE)", "signs": "agree"}, "desorption": {"about": "Whole, by detailed balance with an ideal gas, assuming that every collision sticks with no barrier, on 15 sites a nm². It may react sooner. The adsorbate's atoms vibrate harmonically on a rigid slab, with imaginary modes and those under 50 cm⁻¹ raised to that, which understates the entropy of what is loosely bound.", "°C": [200, 300, 400], "rev-vdW-DF2_zero_point_change_on_adsorbing_eV": -0.06, "free_energy_of_adsorption_at_10_Pa_eV": {"rev-vdW-DF2": [-0.72, -0.46, -0.21], "r²SCAN+rVV10": [-0.84, -0.59, -0.33], "optB88-vdW": [-0.59, -0.33, -0.08], "RPBE": [0.84, 1.1, 1.35]}, "log10_rate_constant_per_s": {"rev-vdW-DF2": [-3.7, -0.1, 2.3], "r²SCAN+rVV10": [-5.0, -1.2, 1.4], "optB88-vdW": [-2.3, 1.0, 3.3], "RPBE": [12.9, 13.6, 14.0], "range": [17.9, 14.8, 12.6], "range_without_RPBE": [2.7, 2.2, 1.9]}}, "in_rev-vdW-DF2": {"bonded": "C to 1 Ti (×3); C to 2 Ti (×3)", "bonds_to_the_slab_Å": {"C1–Ti(s)": [2.21], "C3–Ti(s)": [2.66, 2.66], "C5–Ti(s)": [2.21], "C7–Ti(s)": [2.66, 2.66], "C9–Ti(s)": [2.21], "C11–Ti(s)": [2.66, 2.66]}, "own_bonds_Å": {"C1–C3": 1.44, "C3–C5": 1.44, "C5–C7": 1.44, "C7–C9": 1.44, "C1–C11": 1.44, "C9–C11": 1.44}, "bader_charge_e": "not given, as its basins were doubtful", "work_function_eV": {"clean": 4.54, "with_it": 4.15}, "d_band_centre_of_the_bonded_atoms_when_clean_eV": 0.95, "moment_of_the_cell_μB": {"clean": 2.07, "with_it": 1.46}, "largest_move_of_a_slab_atom_Å": 0.24, "wavenumbers_cm-1": "120 122 137 217 233 233 437 438 538 538 601 642 642 676 868 874 875 893 940 940 985 1093 1093 1118 1281 1325 1367 1367 1403 1404 3061 3065 3066 3082 3082 3086", "poses_and_their_eV_above_it_on_the_structures_mesh": [["C to 1 Ti (×3); C to 2 Ti (×3)", 0.0], ["C to 1 Ti (×4); C to 2 Ti (×2)", 0.11], ["C to 2 Ti (×2); C to 1 Ti (×4)", 0.11]], "structure_Å": "C1 0.00 0.00 2.14; H2 0.00 -1.04 2.49; C3 1.23 0.73 2.07; H4 2.14 0.21 2.37; C5 1.25 2.17 2.13; H6 2.15 2.68 2.48; C7 0.00 2.87 2.07; H8 0.00 3.92 2.37; C9 -1.25 2.16 2.13; H10 -2.15 2.68 2.48; C11 -1.23 0.73 2.07; H12 -2.14 0.21 2.37; Ti(s) 0.00 -0.27 -0.06; Ti(s) 1.48 2.30 -0.06; Ti(s) -1.48 2.30 -0.06"}, "doubts": ["Some of these results are doubtful; see the notes after them."], "notes_on_the_results": {"doubts": ["It has no spin in r²SCAN+rVV10, which would make the slab a stronger magnet. Its energy includes rev-vdW-DF2's change with spin less the clean slab's, of -0.01 eV.", "It had the program's warning on its electronic state: unconfirmed state."]}, "run_times": ["a search for a fragment's poses with the learned potential PET-MAD (102 atoms): 804 s on 16 vCPUs (Intel Xeon).", "relaxations with a learned potential, and not DFT (102 atoms): 31 s on one shared H100.", "rev-vdW-DF2 relaxation of a slab, 6 runs (90 to 102 atoms): 360 to 1,134 s each on 16 vCPUs (AMD EPYC, Intel Xeon).", "rev-vdW-DF2 single point on a slab, with a search for lower electronic states, 4 runs (90 to 102 atoms): 100 to 2,087 s each on 16 vCPUs (AMD EPYC, Intel Xeon).", "r²SCAN+rVV10 single point on a slab, with a search for lower electronic states, 2 runs (90 to 102 atoms): 180 to 187 s each on 16 vCPUs (AMD EPYC).", "optB88-vdW single point on a slab, with a search for lower electronic states (90 atoms): 1,603 s on 16 vCPUs (Intel Xeon).", "RPBE single point on a slab, with a search for lower electronic states (90 atoms): 799 s on 16 vCPUs (AMD EPYC).", "rev-vdW-DF2 single point on a slab, with a search for lower electronic states (102 atoms): 700 s on 32 vCPUs (AMD EPYC).", "rev-vdW-DF2 force constants of an adsorbate by finite differences in the DFT code, 2 runs (102 atoms): 1,215 to 1,354 s each on 16 vCPUs (AMD EPYC).", "optB88-vdW single point on a slab, with a search for lower electronic states (102 atoms): 416 s on 32 vCPUs (AMD EPYC).", "RPBE single point on a slab, with a search for lower electronic states (102 atoms): 1,261 s on 32 vCPUs (Intel Xeon)."]}